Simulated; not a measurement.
{"formula": "BaPt2GeSi", "space_group": "P4/nmm", "property": "relaxed structure and formation energy", "method": {"name": "r²SCAN", "program": "our DFT code", "known_error": "On alloys and other crystals with few anions or none in our tests, it missed measured formation enthalpies by 0.05 eV per atom and volumes by 1.5% on average. Its competing phases and elements may have used any of our builds. Put on one zero, their energies agreed within 0.13 meV per atom in nine of ten, but about one magnetic run in fifty ended in another state."}, "notes": ["A learned potential took the relaxation's first steps, and DFT finished it. No distortion of lower symmetry was looked for, except any that an order of spins or orbitals brings, so the crystal may be unstable against one.", "The values with spin–orbit coupling rest on a further run, with no atom moved. All the others leave it out. In our tests on six compounds, our DFT code and VASP differed by 0.01 eV per atom on average in the coupling's effect on the formation energy.", "The hull is built from a list of measured and predicted phases of these elements, in the same method. Most of those were relaxed by a learned potential and then loosely by DFT, which in a few left the potential's cell as it was.", "In our tests the cohesive energies of 22 transition metals missed by 0.4 eV per atom on average, and a compound carries its elements' errors in proportion.", "The states at the Fermi level are averaged over about 0.1 eV.", "A label such as Pt1 counts that element's sites, in the structure's order.", "The formation energy is relative to bcc Ba, fcc Pt, diamond Ge and diamond Si.", "Our list of phases has no other structure of this formula, so none was compared."], "structure": {"origin_choice": 2, "cell": {"a": 4.487, "c": 10.011}, "sites": [["Ba", "2c", 0.25, 0.25, 0.2534], ["Pt", "2a", 0.75, 0.25, 0], ["Pt", "2c", 0.25, 0.25, 0.6327], ["Ge", "2b", 0.75, 0.25, 0.5], ["Si", "2c", 0.25, 0.25, 0.8848]], "relaxed_in": "r²SCAN", "before_relaxation": {"source": "a calculated one from the Open Quantum Materials Database", "space_group": "P4/nmm", "origin_choice": 2, "cell": {"a": 4.504, "c": 10.144}, "sites": [["Ba", "2c", 0.25, 0.25, 0.2525], ["Pt", "2a", 0.75, 0.25, 0], ["Pt", "2c", 0.25, 0.25, 0.6344], ["Ge", "2b", 0.75, 0.25, 0.5], ["Si", "2c", 0.25, 0.25, 0.8842]]}}, "values": {"formation_energy_eV_per_atom": -0.841, "energy_above_hull_meV_per_atom": 102, "cohesive_energy_eV_per_atom": 5.23, "band_gap_eV": 0.0, "states_at_fermi_level_per_eV_per_atom": 0.48, "unenhanced_sommerfeld_coefficient_mJ_per_K2_per_mol_of_atoms": 1.12, "density_g_per_cm3": 10.35, "volume_Å3_per_atom": 20.15, "magnetic_order": "none", "formation_energy_with_spin_orbit_eV_per_atom": -0.82, "band_gap_with_spin_orbit_eV": 0.0, "states_at_fermi_level_with_spin_orbit_per_eV_per_atom": 0.47, "dimensions_of_bonding": 3, "is_polar": false, "nearest_neighbours_Å": {"Pt–Si": 2.52, "Pt–Ge": 2.61, "Ba–Ge": 3.34}, "neighbours": {"Ba": "4 Ge at 3.34 Å, 8 Pt (4 at 3.37 and 4 at 3.39 Å) and 4 Si at 3.46 Å [1 more Si at 3.69 Å]", "Pt1": "4 Si at 2.52 Å, 4 Pt at 3.17 Å and 4 Ba at 3.39 Å", "Pt2": "1 Si at 2.52 Å, 4 Ge at 2.61 Å and 4 Ba at 3.37 Å", "Ge": "4 Pt at 2.61 Å, 4 Ge at 3.17 Å and 4 Ba at 3.34 Å", "Si": "5 Pt at 2.52 Å and 4 Ba at 3.46 Å [1 more Ba at 3.69 Å]"}, "shortest_distances_of_other_pairs_Å": {"Si–Si": 3.92}, "lowest_mixture_of_other_formulas": [{"formula": "BaPt2Ge2", "space_group": "C2/c", "share_of_atoms": 0.5, "formation_energy_eV_per_atom": -0.85, "structure_is_from": "OQMD"}, {"formula": "BaPt2Si2", "space_group": "C2/c", "share_of_atoms": 0.5, "formation_energy_eV_per_atom": -1.036, "structure_is_by_analogy": true}], "energy_above_that_mixture_meV_per_atom": 102}, "notes_on_the_results": {"notes": ["No lower state came from starting with parallel or opposed spins."]}, "run_times": {"relaxation_and_ground_state": ["The learned potential PET-MAD, first guess at the structure, which DFT may not use (10 atoms): 13 s on 4 vCPUs (AMD EPYC).", "Our DFT code, r²SCAN single point, 9 runs (10 atoms): from 10 s (196 k-points, light settings) to 44 s (432 k-points) on 4 vCPUs (Intel Xeon), summing to 3.5 min.", "Our DFT code, r²SCAN single point, 3 runs (20 atoms, spin-polarised, light settings): from 10 s (98 k-points) to 21 s (96 k-points) on 16 vCPUs, summing to 47 s.", "Our DFT code, r²SCAN relaxation, 2 runs (10 atoms): 12 s (196 k-points, 7 steps) and 19 s (432 k-points, 4 steps) on 16 vCPUs.", "Our DFT code, r²SCAN single point with band energies (10 atoms, 216 k-points, bands at 115 k-points): 10 s on 16 vCPUs (AMD EPYC).", "Our DFT code, r²SCAN single point with density of states (10 atoms, 147 k-points, 1,176-point k-mesh for the density of states): 9 s on 16 vCPUs (AMD EPYC).", "Our DFT code, r²SCAN+SOC single point with density of states (10 atoms, 147 k-points, 1,176-point k-mesh for the density of states): 49 s on 16 vCPUs (Intel Xeon).", "Together these used 54 vCPU-minutes."]}}